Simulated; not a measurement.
{"formula": "Y2Ru2O7", "space_group": "Fd-3m", "property": "vacancy", "of": {"defect": "Ru vacancy", "ends_as": "Y on Ru's site beside a vacancy of Y", "charge": 0}, "method": {"name": "r²SCAN supercell, relaxed in a fixed cell", "program": "dft", "known_error": "In 25 pure metals the vacancy's energy was 0.3 eV from the measured one on average and up to 1.1 eV off, and five vacancies other than O's in compounds with a gap were 0.2 to 1.1 eV too low; no alloy or metallic compound was checked, and of magnetic compounds only two oxides, whose O vacancies were 0.3 and 0.9 eV too high."}, "notes": ["It is in an antiferromagnetic supercell of 88 atoms that repeats every 10.1 Å.", "In the compound the chemical potential of Ru is at most its element's, and wherever it is lower, the vacancy costs less by as much.", "Only the neutral defect was calculated, though in a crystal with a gap a charged one may cost less.", "The remaining notes are on the crystal's structure and ground state.", "r²SCAN can choose the wrong magnetic order, or give one to a crystal that really has none."], "caution": "The crystal's structure or ground state is in some doubt; see the notes after the results.", "values": {"formation_energy_with_its_atom_put_in_its_element_eV": 3.8, "the_same_with_no_atom_moved_eV": 6.82, "element_as": "hcp Ru (space group P6_3/mmc)", "change_of_net_moment_muB": 2.0}, "structure": {"origin_choice": 2, "cell": {"a": 10.148}, "sites": [["Y", "16c", 0, 0, 0], ["Ru", "16d", 0.5, 0.5, 0.5], ["O", "8a", 0.125, 0.125, 0.125], ["O", "48f", 0.4138, 0.125, 0.125]], "relaxed_in": "r²SCAN", "starting_structure": "a calculated one from the Materials Project"}, "ground_state": {"method": "r²SCAN", "program": "dft", "energy_above_hull_meV_per_atom": 0, "magnetic_order": "antiferromagnetic", "kind_of_order_is_decided_in_this_method": false}, "notes_on_the_results": {"notes": ["Relaxing moves the nearest atoms: 6 O by 0.18 Å outwards on average. One Y atom moves into the empty site and leaves its own, so the defect is an antisite beside a vacancy of Y. The distances that shorten by 0.4 Å or more, to under 3.6 Å, are 2 O–Y from 4.09 to 2.19 Å, 2 O–Y from 5.25 to 2.20 Å, 1 Y–Y from 7.18 to 3.58 Å and 2 Y–Y from 6.21 to 3.59 Å.", "The crystal's gap in r²SCAN is 0.13 eV, and the vacancy leaves 2.0 empty states in it, about 0.1 eV above the valence band.", "A learned potential (PET-OMat) gave DFT its first guess, and found no other low minimum by pushing the atoms around this vacancy. Six further starting structures for DFT had a new bond or two between the vacancy's anions. Those gave no clearly lower form. The potential also relaxed nearby atoms of other elements into the empty site. Only its lowest result was a further starting structure for DFT, with one Y moved in from 3.6 Å away. That led to the lowest form. No run began with a new bond between the anions around the site that the Y left, which might lower the form with the moved Y. A form with the site still empty could persist behind a barrier, which wasn't calculated. Such a search can miss a still lower form. Also relaxed: the same site from its first guess, 0.61 eV higher (its largest move is O's 0.16 Å); the same site from a starting structure with bonded anions, 3.39 eV higher (its largest move is O's 1.04 Å and its shortest new contact is O–O at 1.48 Å); the same site from a starting structure with bonded anions, 3.42 eV higher (its largest move is O's 1.09 Å and its shortest new contact is O–O at 1.47 Å); the same site from a starting structure with bonded anions, 5.98 eV higher; the same site from a starting structure with bonded anions, 6.32 eV higher. Part of that comparison is only on the relaxation's coarser k-points.", "The remaining notes are on the crystal's structure and ground state.", "The magnetic order is undecided, since the states that were compared may fill their orbitals differently.", "In its magnetic order, a distortion shifts atoms by up to 0.01 Å, which is averaged out in the structure that is given.", "Without a U, the gap in r²SCAN of a compound with moments on an open d shell can be several times too narrow.", "The ground state leaves out spin–orbit coupling, which is strong on Ru, and can change or remove the moments, and with them the order and any gap."]}, "run_times": {"this_property": ["The learned potential PET-OMat, relaxations of a supercell with a vacancy (87 atoms, 1 defect position): 50 s on 16 vCPUs (Intel Xeon).", "r²SCAN relaxation in a fixed cell, 9 runs (16 k-points, spin-polarised): from 3.6 min (87 atoms, 8 steps) to 9.1 min (87 atoms, 17 steps) on 16 vCPUs, summing to 57 min.", "r²SCAN single point, 10 runs (spin-polarised): from 23 s (44 atoms, 32 k-points) to 8.2 min (87 atoms, 36 k-points) on 16 vCPUs, summing to 27 min.", "r²SCAN single point, 2 runs (87 atoms, 16 k-points, spin-polarised): 4.9 to 21 min each on 4 vCPUs (Intel Xeon).", "Together these used 24 vCPU-hours.", "Its runs, timed or not, include those on the perfect crystal, but not any shared ones behind its element's energy.", "Besides those, the learned potential PET-OMat, relaxations with an atom of another element moved into the empty site: 17 min on 16 vCPUs (AMD EPYC), for 64 vacancies at once."]}}